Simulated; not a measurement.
{"formula": "Ca3Cu2Zn7", "space_group": "R-3m", "property": "optical response and colour of a metal", "method": {"name": "r²SCAN", "program": "dft", "known_error": "In our tests on 21 metals, its reflectance near 633 nm missed the measured one by 4 percentage points in the median, but by 19 to 28 in copper, TiN and AuAl₂, and in an earlier test by 38 in VN."}, "notes": ["The spectrum is that of independent particles, without local fields or spin–orbit coupling. The free electrons' damping isn't calculated, but taken as 0.1 eV. The transitions between bands are smeared by 0.1 eV, and their lifetimes, which would smooth peaks and dips, are left out.", "A reflectance is a flat surface's at normal incidence, and the colour is that of its mirror reflection in daylight. They and ε are means over polarisations. The film is free-standing and has that mean ε, and the sunlight is AM1.5G. The sphere is far smaller than the wavelength, and a value for a range is a mean over photon energy.", "The lowest plasmon is taken as the first energy at which ε₁ rises through zero with an ε₂ under 2, or under 5 if that zero is sharp. The strongest peak of energy loss can lie far higher. Over 8 eV ε₁ often grazes zero, so the plasmon can be many eV wide, and another zero could have counted. Its energy hasn't been tested against measurement."], "values": {"unscreened_plasma_energy_of_free_electrons_eV": 5.04, "least_unscreened_plasma_energy_over_polarisations_eV": 4.83, "polarisation_of_plasmon_and_onset": "along c", "lowest_plasmon_eV": 11.81, "interband_onset_eV": null, "reflectance_percent": {"450 nm": 68, "550 nm": 78, "633 nm": 83, "650 nm": 82}, "permittivity_at_633_nm": {"ε1": -19, "ε2": 9.8}, "interband_ε2": {"0.5 eV": 119, "0.75 eV": 56, "1 eV": 39, "1.25 eV": 28, "1.5 eV": 21, "2 eV": 8.5, "3 eV": 4.4, "5 eV": 5.1}, "plasmonic_quality_−ε1/ε2_at_633_nm": 2.0, "colour_CIELAB": {"L*": 91, "a*": -1, "b*": 9, "C*": 9}, "sunlight_absorbed_by_an_opaque_piece_percent": 22, "daylight_through_a_10_nm_film_percent": 38, "width_of_hyperbolic_range_eV": 0.0, "absorption_of_a_small_sphere_in_water_um2_per_um3": {"400 to 700 nm": 30, "700 to 1350 nm": 2.8}, "mean_interband_ε2_from_800_to_2500_nm": 45}, "structure": {"cell": {"a": 5.385, "c": 25.487}, "sites": [["Ca", "3a", 0, 0, 0], ["Ca", "6c", 0, 0, 0.1435], ["Cu", "6c", 0, 0, 0.3335], ["Zn", "3b", 0, 0, 0.5], ["Zn", "18h", 0.1663, 0.8337, 0.2545]], "relaxed_in": "r²SCAN", "starting_structure": "a calculated one from the Alexandria database"}, "ground_state": {"method": "r²SCAN", "program": "dft", "energy_above_hull_meV_per_atom": 31, "magnetic_order": "none"}, "notes_on_the_results": {"notes": ["The free electrons' plasma energy is 5.04 eV (4.8 across c and 5.4 along c). The plasmon is given for light polarised along c, where the crystal conducts best. With the transitions between bands, the lowest plasmon lies at 11.81 eV, where that polarisation's ε₁ rises through zero and ε₂, with the free electrons' part, is 0.62.", "Up to 8 eV, the mean ε₂ of the transitions between bands has a local peak of 7.0 at 4.2 eV. For light polarised along c, the ε₂ of the transitions between bands is already over 1 at 0.3 eV, the lowest energy that is looked at, so no onset is given. A clear window, in which it stays under 1 just above the plasmon, is looked for only where the plasmon lies under 5 eV.", "At 633 nm, depending on the polarisation, it reflects 82% across c and 84% along c, a contrast of 2 points.", "Between 0.5 and 5 eV, a small sphere of it in water absorbs with its most prominent peak at 2.99 eV, where its cross-section for each volume is 68 μm² per μm³ and ε is −4.8 + 3.9i for the polarisation that absorbs most. By 5 eV that cross-section has risen further, to 102. The sphere's plasmon needs ε₁ near −3.5 and a small ε₂."]}, "run_times": {"this_property": ["r²SCAN single point with independent-particle optics (12 atoms, 256 k-points, 157 bands, k·p interpolation between the k-points): 1.7 min on 4 vCPUs (AMD EPYC)."]}}